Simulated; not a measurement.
{"formula": "BaSm2CuO5", "space_group": "Pnma", "property": "the electronic and static permittivities, Born charges and optical vibrations at Γ", "method": {"name": "the dielectric response, starting from the crystal as relaxed in r²SCAN+D3", "program": "our DFT code", "run_in": "r²SCAN+D3, with HSE06's ε∞", "by_quantity": ["birefringence: HSE06, on the structure from r²SCAN+D3, of the electrons alone, at long wavelengths; in size", "electronic permittivity: HSE06, on the structure from r²SCAN+D3", "refractive index: HSE06, on the structure from r²SCAN+D3, of the electrons alone, at long wavelengths"], "in_general": "Perturbation theory gives the electronic permittivity and, except in most magnets, the Born charges. Where it can't take the ground state's functional, another stands in. Harmonic vibrations give the ions' part. Against measurements, r²SCAN's electronic permittivity was typically 5% off (HSE06's 2%), at worst 31% high or 66% low, and the top frequency 3%. Across 120 crystals, r²SCAN's static permittivity was typically 4% off below 20, and 21% above. Our DFT code gives the electrons' response and force constants. A repeat uses VASP. Our own scripts take slopes where runs give only forces or Berry phases, impose symmetry and sum rules, find the modes, and apply Gonze and Lee's formulas.", "caveats": ["Our PAW files hold the 4f electrons of Sm in the core, as those of a trivalent ion, so its 4f moments and levels are left out unless a method treats that shell by name."]}, "caution": "Some of these results are doubtful; see the notes after them.", "structure": {"cell": {"a": 12.328, "b": 5.74, "c": 7.259}, "sites": [["Ba", "4c", 0.0935, 0.25, 0.0683], ["Sm", "4c", 0.2114, 0.25, 0.6132], ["Sm", "4c", 0.4254, 0.25, 0.8954], ["Cu", "4c", 0.3393, 0.25, 0.2835], ["O", "4c", 0.4017, 0.25, 0.5746], ["O", "8d", 0.0669, 0.5112, 0.6693], ["O", "8d", 0.2274, 0.0082, 0.3496]], "relaxed_in": "r²SCAN+D3", "starting_structure": "a measured one from the Crystallography Open Database"}, "values": {"electronic_permittivity": "4.33 (in HSE06, on the structure from r²SCAN+D3)", "static_permittivity": 18.2, "refractive_index": "2.08 (in HSE06, on the structure from r²SCAN+D3)", "birefringence": "0.065 (in HSE06, on the structure from r²SCAN+D3)", "lowest_optical_vibration_at_Γ_in_cm⁻¹": "60 (in r²SCAN+D3)", "highest_vibration_at_Γ_without_the_longitudinal_shift_in_cm⁻¹": "600 (in r²SCAN+D3)", "highest_vibration_at_Γ_with_the_longitudinal_shift_in_cm⁻¹": 608}, "notes_on_the_results": {"notes": ["Our DFT code calculated the vibrations at Γ and the Born charges in r²SCAN+D3, from the forces and the Berry phases with atoms moved, for the relaxed crystal, in its magnetic order. Perturbation theory here doesn't take that functional with spin, so the electronic permittivity is HSE06's, on the same structure. The field's k-mesh was a little too coarse. So the response is corrected by half of the change that PBEsol+U shows from that mesh to a converged one, since HSE06's electronic permittivity changed by about that share in our tests. Uncorrected, its mean is 4.30. In our tests HSE06's electronic permittivity was 5% below the measured one in MnO, and 7 to 25% below PBEsol+U's in four oxides.", "Electronic permittivity ε∞, with the ions held: 4.44 along a, 4.37 along b and 4.17 along c, with a mean of 4.33. Well below the gap and above the vibrations, the mean gives a refractive index of 2.080, and the birefringence is 0.065.", "Born charges in e, as means over directions, with their range over an element's sites: Ba +2.79, Sm +3.81 to +4.16, Cu +1.65, O −2.66 to −2.41.", "Static permittivity, with the ions free and the cell held: 16.8 along a, 19.0 along b and 18.8 along c, with a mean of 18.2. Of the 13.9 that the ions add to the mean, 1.60 comes from the vibration at 85 cm⁻¹ (kinetic energy 62% Ba and 23% O), 1.48 from that at 265 cm⁻¹ (57% O, 25% Sm and 17% Cu) and 1.41 from that at 203 cm⁻¹ (47% O, 28% Cu and 25% Sm). The polar vibrations' mean frequency, weighted by what each adds and taken over inverse squares, is 146 cm⁻¹.", "Optical vibrations at Γ, without the longitudinal shift, run from 60 to 600 cm⁻¹, and number 105. The lowest one's kinetic energy is 66% Ba and 26% Sm, and the highest one's 100% O. With the field that a long polar wave brings, the highest frequency in any direction is 608 cm⁻¹.", "For comparison, the crystal was relaxed again and calculated wholly in PBEsol, with a U of 7 eV on Cu, without dispersion forces. Its volume there is 0.6% smaller. That gives a mean electronic permittivity of 5.37 and a static one of 21.6, with the lowest vibration at 55 cm⁻¹."], "on_the_method": {"caveats": ["Our DFT code calculated the vibrations at Γ and the Born charges in r²SCAN+D3, from the forces and the Berry phases with atoms moved, for the relaxed crystal, in its magnetic order. Perturbation theory here doesn't take that functional with spin, so the electronic permittivity is HSE06's, on the same structure. The field's k-mesh was a little too coarse. So the response is corrected by half of the change that PBEsol+U shows from that mesh to a converged one, since HSE06's electronic permittivity changed by about that share in our tests. Uncorrected, its mean is 4.30. In our tests HSE06's electronic permittivity was 5% below the measured one in MnO, and 7 to 25% below PBEsol+U's in four oxides."]}}, "run_times": {"this_calculation": ["Our DFT code, r²SCAN+D3 finite-difference Γ-point phonons with their ground state (36 atoms, 36 k-points, spin-polarised): 59 min on 16 vCPUs (AMD EPYC).", "Our DFT code, r²SCAN+D3 single point with Berry-phase polarisation, 33 runs (36 atoms, 60 k-points, spin-polarised): 2.8 to 11 min each on 16 vCPUs, summing to 2.7 h.", "Our DFT code, HSE06 single point (36 atoms, 12 k-points, spin-polarised): 9.0 min on 16 vCPUs (AMD EPYC).", "Our DFT code, HSE06 DFPT permittivity and Born charges with their ground state (36 atoms, 12 k-points, spin-polarised): 42 min on 32 vCPUs (AMD EPYC).", "Our DFT code, PBEsol+U single point, 2 runs (36 atoms, 16 k-points, spin-polarised): 87 s each on 4 vCPUs (AMD EPYC).", "Our DFT code, PBEsol+U single point, 2 runs (36 atoms, 105 k-points, spin-polarised): 53 to 55 s each on 16 vCPUs (AMD EPYC).", "Our DFT code, PBEsol+U search for the lowest filling of the orbitals (36 atoms, 6 k-points, spin-polarised, light settings): 47 s on 4 vCPUs (AMD EPYC).", "Our DFT code, PBEsol+U single point with band energies, 6 runs (36 atoms, 105 k-points, spin-polarised): from 77 s (bands at 10 k-points) to 5.0 min (bands at 60 k-points) on 16 vCPUs, summing to 22 min.", "Our DFT code, PBEsol+U DFPT permittivity and Born charges with their ground state, 2 runs (36 atoms, spin-polarised): 8.4 min (12 k-points) and 12 min (36 k-points, 144-point k-mesh for the field's response in a reduced basis) on 16 vCPUs.", "Our DFT code, PBEsol+U relaxation (36 atoms, 16 k-points, spin-polarised, 8 steps): 4.0 min on 16 vCPUs (AMD EPYC).", "Our DFT code, PBEsol+U DFPT Γ-point phonons, permittivity and Born charges with their ground state (36 atoms, 36 k-points, 144-point k-mesh for the field's response in a reduced basis, spin-polarised): 1.7 h on 16 vCPUs (AMD EPYC).", "Together these used 124 vCPU-hours."]}}